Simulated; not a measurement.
{"formula": "CeAg2Cl8", "space_group": "C2/c", "property": "electric field gradients and quadrupole couplings", "method": {"name": "r²SCAN+rVV10", "program": "dft", "known_error": "In our tests on 74 crystals, 83 quadrupole couplings of various elements lay typically 10% from the measured ones, and within 25% four times in five, though small ones can be far off."}, "notes": ["The gradients are for atoms at rest. Vzz is the tensor's principal value of largest size. A coupling is the size of eQVzz/h, for the isotope's tabulated quadrupole moment Q (Stone, IAEA, INDC(NDS)-0833, 2021). A site's number counts its element's sites in the structure's order.", "Spin–orbit coupling is left out, which can move the gradients at and beside Ce. In our tests it moved some heavy elements' by next to nothing, and Bi's in Bi₂Se₃ by over half."], "caution": "The crystal's structure or ground state is in some doubt; see the notes after the results.", "structure": {"cell": {"a": 13.655, "b": 10.029, "c": 10.132, "beta": 121.36}, "sites": [["Ag", "8f", 0.1277, 0.0062, 0.0493], ["Ce", "4e", 0, 0.7272, 0.25], ["Cl", "8f", 0.0576, 0.2472, 0.0458], ["Cl", "8f", 0.1442, 0.4529, 0.7831], ["Cl", "8f", 0.1503, 0.0755, 0.8089], ["Cl", "8f", 0.172, 0.2525, 0.4909]], "relaxed_in": "r²SCAN+rVV10", "starting_structure": "a calculated one from the Alexandria database"}, "values": {"sites": {"Ag": {"Vzz_1e21_V_per_m2": 5.67, "asymmetry": 0.13}, "Ce": {"Vzz_1e21_V_per_m2": null}, "Cl1": {"Vzz_1e21_V_per_m2": 3.44, "asymmetry": 0.72, "Vzz_axis": "towards a neighbouring Ag", "isotope": "35Cl", "quadrupole_coupling_size_MHz": 6.79, "highest_NQR_line_MHz": 3.68}, "Cl2": {"Vzz_1e21_V_per_m2": 6.13, "asymmetry": 0.31, "Vzz_axis": "at 24° to its shortest bond (to Ce)", "isotope": "35Cl", "quadrupole_coupling_size_MHz": 12.1, "highest_NQR_line_MHz": 6.15}, "Cl3": {"Vzz_1e21_V_per_m2": 6.58, "asymmetry": 0.71, "Vzz_axis": "at 12° to its shortest bond (to Ag)", "isotope": "35Cl", "quadrupole_coupling_size_MHz": 13.0, "highest_NQR_line_MHz": 7.02}, "Cl4": {"Vzz_1e21_V_per_m2": 52.1, "asymmetry": 0.13, "Vzz_axis": "towards a neighbouring Cl", "isotope": "35Cl", "quadrupole_coupling_size_MHz": 103, "highest_NQR_line_MHz": 51.6}}}, "ground_state": {"method": "r²SCAN+rVV10", "program": "dft", "energy_above_hull_meV_per_atom": 78, "magnetic_order": "none"}, "notes_on_the_results": {"notes": ["In 10²¹ V/m², Vzz comes out as +7.11 (asymmetry 0.09) at Ce. That isn't given as a value, since the f shell may be partly filled, and this calculation can't be relied on for which of its orbitals are filled.", "By Löwdin's projections, Cl2's p orbital along the axis of Vzz holds 1.72 electrons, and the two across it 1.83 each on average; Cl3's p orbital along the axis of Vzz holds 1.77 electrons, and the two across it 1.83 each on average; Cl4's p orbital along the axis of Vzz holds 1.10 electrons, and the two across it 1.96 each on average. These counts move charge from anions to cations, so they compare only between sites with like neighbours, and to about 0.03 electron. In our tests such counts followed large changes of a gradient, but not always those of about 10%.", "The remaining notes are on the crystal's structure and ground state.", "The crystal's relaxation moved far from the starting structure.", "At its size, the gap in r²SCAN+rVV10 is typically 20 to 40% too narrow, by our tests, and can be under half the real one."]}, "run_times": {"this_property": ["r²SCAN+rVV10 single point with electric field gradients (22 atoms, 75 k-points): 58 s on 16 vCPUs (Intel Xeon).", "r²SCAN+rVV10 single point (22 atoms, 75 k-points): 79 s on 16 vCPUs (Intel Xeon).", "Together these used 37 vCPU-minutes."]}}